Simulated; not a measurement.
{"material": "amorphous SiO₂/largely crystalline HfO₂ with an oxide layer of 75% B and 25% Ag", "family": "dipole layers between amorphous silica and largely crystalline hafnia", "design": {"dopant": "Ag", "codopant": "B", "share": 75}, "added_cations_1e14_per_cm2": {"Ag": 1.81, "B": 5.44}, "method": "Learned potentials made this structure. NEP89 quenched the two films, and PET-MAD relaxed them, and then, with every mass set to 25 u, melted the middle of the stack at 5000 K, held it at 3200 K for 4.5 ps, cooled it to 1400 K in 9 ps and then to 100 K, and relaxed it. r²SCAN at 500 eV (PAW, Γ point, dipole correction) then relaxed it for up to 12 steps, towards 0.12 eV/Å. Atoms tagged 0 stayed where the potentials put them, and those tagged 2 moved as one body. The undoped stacks' and crystalline oxides' values were calculated beforehand in the DFT code, with the same PAW files. A threshold shift is the vacuum step of a blank, which is the same stack with a layer of HfO₂, less this stack's.", "check_against_measurements": "This method missed its check: for six elements, differences between mean shifts were 0.32 V off, where 0.25 was allowed and predicting no change gives 0.44. That supports a large change's direction, and not its size. The other quantities are unchecked. No measured shift was compared for Ag. No measured shift was compared for B.", "limits": "There is no silicon channel, gate metal or fixed charge, and the layer was put at the interface by hand. The potentials have no explicit long-range electrostatics. PET-MAD's energies favour large dipoles more than r²SCAN's do, so it probably exaggerates differences between layers. The slab's free faces can set its gap. The melt's height is fixed by an assumed volume for each oxide, which the added thickness mostly repeats.", "note": "This is one small glass. Its step scatters from glass to glass by 0.6 to 1.2 V, depending on the layer, so only the mean of many is a prediction. A state's shares are as the DFT code divides it among the atoms, and another division would give other shares.", "zero_of_the_shifts": "The blank only adds HfO₂ to HfO₂, which should shift nothing, yet its vacuum step lies 0.26 ± 0.05 V from that of the stack with no layer, for an unknown cause. So the zero of these shifts is unsure by about that much, and those from the blank were mostly more negative than the measured ones.", "threshold_shift_of_all_cells_V": {"mean": -0.613, "standard_error": 0.095, "cells": 127, "mean_from_the_stack_with_no_layer": -0.352}, "r2SCAN": {"vacuum_step_hafnia_less_silica_eV": -1.448, "slab_gap_eV": 3.677, "highest_filled_state_shares": {"O": 0.49, "Si": 0.0, "Hf": 0.04, "B": 0.01, "Ag": 0.45}, "lowest_empty_state_shares": {"O": 0.4, "Si": 0.0, "Hf": 0.6, "B": 0.01, "Ag": 0.0}, "threshold_shift_V": -0.179, "largest_force_left_eV_per_angstrom": 0.108, "dopants": {"Ag": {"effective_coordination_number": 2.99, "oxygen_bond_angstrom": 2.288, "share_of_its_oxygens_on_Si": 0.17, "share_of_its_oxygens_on_Hf": 0.67}, "B": {"effective_coordination_number": 3.14, "oxygen_bond_angstrom": 1.385, "share_of_its_oxygens_on_Si": 0.12, "share_of_its_oxygens_on_Hf": 0.76}}, "Si_O_Si_bridges": 46, "oxygens_on_one_Si": 4, "O_O_bonds": 0}, "structure_from_the_learned_potentials": {"cell_angstrom": [10.5, 10.5, 29.0], "elements": "O O O Si O Si Si Si O O O O O O Si O Si Si O O O O O O Si O Si O O Si Si Si O Si O O O Si Si O O O O O O O O Si O O O Si O Si O O O O O O Si O Si O Si O Si O Si O Si O O O O O O O Hf O O O O O O Hf Hf Hf O Hf O Hf O O Hf O O O O O O O O O O Hf O O Hf O O O O Hf O Hf Hf O O O O Hf O Hf O O Hf O O O Hf Hf O O Hf Hf Hf Hf O Hf Hf O O Hf O O B Ag O O B O O B O B B O O Ag O B", "tags": "101000111111111001111000110001010101111100111011101011100000001001110000112112112122122211111222121211211222112211112222212112211111212222212221111111111111111111", "positions_angstrom": [[5.929, 7.625, 11.58], [4.009, 0.845, 5.977], [1.518, 3.251, 12.237], [4.506, 9.771, 6.092], [3.148, 3.468, 6.444], [2.521, 4.906, 7.04], [3.921, 5.105, 9.891], [9.07, 2.951, 9.492], [5.296, 10.257, 12.562], [9.791, 4.823, 11.924], [8.821, 2.613, 13.334], [10.051, 9.344, 13.101], [3.403, 6.372, 10.75], [8.758, 7.113, 12.704], [5.136, 1.385, 12.292], [4.399, 2.02, 8.337], [7.486, 9.611, 6.283], [3.915, 2.127, 9.895], [3.701, 1.822, 12.918], [2.636, 1.342, 10.574], [7.693, 9.496, 12.079], [7.993, 0.663, 6.142], [10.472, 0.589, 6.526], [8.596, 8.468, 5.869], [6.18, 9.236, 11.604], [7.821, 6.212, 10.469], [9.773, 7.464, 6.425], [3.448, 8.718, 5.38], [9.188, 4.302, 8.554], [2.255, 1.793, 12.12], [3.411, 1.947, 7.039], [8.452, 5.742, 11.911], [0.634, 7.739, 5.535], [0.54, 4.052, 11.22], [2.069, 1.305, 7.698], [1.321, 0.698, 12.804], [1.446, 7.024, 12.425], [9.047, 8.611, 12.114], [1.822, 6.697, 10.909], [7.985, 2.898, 10.728], [2.666, 6.396, 6.332], [0.243, 10.16, 8.922], [9.532, 8.517, 10.566], [3.537, 3.625, 10.369], [1.195, 5.275, 10.394], [9.349, 5.873, 6.352], [5.916, 9.735, 10.075], [0.716, 10.14, 13.871], [1.432, 7.886, 9.884], [8.902, 1.745, 8.42], [5.213, 1.657, 10.709], [9.834, 4.478, 7.066], [5.518, 5.185, 10.145], [7.622, 3.108, 12.33], [0.012, 2.888, 10.227], [1.863, 9.152, 7.221], [10.144, 7.732, 8.002], [6.03, 9.548, 5.51], [9.42, 3.087, 6.26], [0.948, 4.583, 7.214], [9.185, 1.55, 6.82], [3.348, 5.159, 8.398], [6.245, 6.614, 10.318], [7.209, 9.273, 7.846], [2.166, 7.961, 6.106], [6.352, 2.256, 12.868], [0.071, 8.579, 9.335], [7.368, 4.711, 12.572], [1.078, 0.036, 7.582], [4.611, 9.432, 7.689], [5.838, 8.989, 8.644], [5.655, 7.423, 9.032], [3.006, 2.9, 19.172], [1.883, 4.473, 17.638], [1.719, 4.278, 23.567], [9.334, 2.767, 18.281], [6.206, 8.124, 14.654], [4.158, 0.769, 23.617], [7.755, 2.201, 19.65], [4.65, 0.458, 17.122], [1.754, 2.532, 21.61], [4.373, 3.386, 16.723], [1.718, 0.778, 23.564], [6.971, 7.773, 23.568], [8.684, 7.657, 19.503], [5.596, 4.272, 22.094], [0.347, 4.275, 22.092], [8.264, 6.021, 23.192], [8.709, 0.483, 19.665], [4.811, 9.554, 18.535], [2.694, 7.124, 16.32], [2.692, 4.849, 19.461], [5.113, 4.483, 19.948], [4.161, 4.271, 23.618], [5.595, 0.77, 22.095], [9.408, 0.774, 23.62], [0.494, 8.06, 19.942], [1.756, 9.523, 21.61], [4.179, 7.428, 13.664], [9.411, 4.273, 23.617], [4.746, 8.043, 17.175], [5.852, 7.893, 19.927], [9.727, 2.526, 21.802], [2.513, 5.184, 14.582], [6.633, 2.596, 18.057], [8.262, 9.521, 23.193], [9.732, 9.526, 21.804], [4.479, 2.521, 21.804], [7.641, 9.382, 19.644], [7.857, 4.376, 19.523], [7.006, 6.024, 21.608], [9.73, 6.024, 21.798], [9.442, 5.334, 16.644], [2.347, 7.22, 14.207], [0.775, 4.266, 19.953], [4.64, 2.144, 18.174], [8.261, 2.523, 23.194], [4.48, 9.52, 21.802], [7.007, 9.518, 21.611], [6.97, 4.275, 23.564], [1.72, 7.772, 23.561], [3.426, 5.07, 16.332], [1.757, 6.02, 21.605], [8.036, 4.038, 17.287], [7.824, 3.256, 15.449], [4.481, 6.021, 21.801], [0.345, 0.777, 22.094], [6.846, 9.221, 17.821], [3.714, 6.174, 18.238], [6.047, 0.637, 19.807], [6.49, 5.822, 19.534], [0.855, 2.639, 18.654], [9.412, 7.771, 23.614], [10.388, 7.064, 17.924], [0.348, 7.772, 22.089], [5.599, 7.77, 22.094], [3.012, 6.02, 23.19], [3.01, 2.523, 23.193], [4.16, 7.77, 23.618], [6.674, 7.573, 16.517], [3.012, 9.52, 23.192], [7.004, 2.522, 21.611], [6.968, 0.772, 23.564], [1.819, 9.749, 19.584], [0.074, 0.416, 15.133], [8.665, 7.552, 16.348], [3.431, 7.464, 17.499], [4.953, 10.199, 15.05], [10.08, 2.69, 15.351], [6.851, 5.786, 17.553], [8.846, 2.816, 14.689], [2.903, 8.49, 18.412], [1.088, 1.71, 16.881], [10.006, 7.56, 19.121], [0.744, 0.893, 19.761], [5.193, 7.174, 14.52], [0.287, 1.581, 15.804], [3.476, 0.259, 19.482], [5.222, 6.152, 15.444], [0.543, 4.813, 15.225], [1.822, 9.131, 14.419], [9.49, 6.678, 16.938]]}, "structure_after_r2SCAN": {"cell_angstrom": [10.5, 10.5, 29.0], "elements": "O O O Si O Si Si Si O O O O O O Si O Si Si O O O O O O Si O Si O O Si Si Si O Si O O O Si Si O O O O O O O O Si O O O Si O Si O O O O O O Si O Si O Si O Si O Si O Si O O O O O O O Hf O O O O O O Hf Hf Hf O Hf O Hf O O Hf O O O O O O O O O O Hf O O Hf O O O O Hf O Hf Hf O O O O Hf O Hf O O Hf O O O Hf Hf O O Hf Hf Hf Hf O Hf Hf O O Hf O O B Ag O O B O O B O B B O O Ag O B", "tags": "101000111111111001111000110001010101111100111011101011100000001001110000112112112122122211111222121211211222112211112222212112211111212222212221111111111111111111", "positions_angstrom": [[5.987, 7.63, 11.561], [4.009, 0.845, 5.977], [1.548, 3.267, 12.209], [4.506, 9.771, 6.092], [3.148, 3.468, 6.444], [2.521, 4.906, 7.04], [3.944, 5.107, 9.882], [9.075, 2.952, 9.482], [5.324, 10.271, 12.529], [9.831, 4.843, 11.892], [8.933, 2.562, 13.182], [10.112, 9.329, 13.064], [3.418, 6.369, 10.743], [8.776, 7.116, 12.681], [5.18, 1.402, 12.28], [4.399, 2.02, 8.337], [7.486, 9.611, 6.283], [3.944, 2.136, 9.897], [3.744, 1.846, 12.903], [2.673, 1.342, 10.578], [7.735, 9.519, 12.056], [7.993, 0.663, 6.142], [10.472, 0.589, 6.526], [8.596, 8.468, 5.869], [6.222, 9.244, 11.588], [7.845, 6.195, 10.447], [9.773, 7.464, 6.425], [3.448, 8.718, 5.38], [9.188, 4.302, 8.554], [2.29, 1.81, 12.117], [3.411, 1.947, 7.039], [8.483, 5.742, 11.889], [0.634, 7.739, 5.535], [0.562, 4.052, 11.187], [2.069, 1.305, 7.698], [1.353, 0.731, 12.821], [1.449, 6.973, 12.397], [9.075, 8.612, 12.098], [1.833, 6.679, 10.878], [7.973, 2.917, 10.689], [2.666, 6.396, 6.332], [0.243, 10.16, 8.922], [9.542, 8.494, 10.548], [3.56, 3.631, 10.369], [1.217, 5.261, 10.338], [9.349, 5.873, 6.352], [5.925, 9.744, 10.066], [0.788, 10.104, 13.836], [1.451, 7.885, 9.869], [8.902, 1.745, 8.42], [5.254, 1.683, 10.701], [9.834, 4.478, 7.066], [5.539, 5.187, 10.135], [7.667, 3.102, 12.297], [0.018, 2.881, 10.214], [1.863, 9.152, 7.221], [10.144, 7.732, 8.002], [6.03, 9.548, 5.51], [9.42, 3.087, 6.26], [0.948, 4.583, 7.214], [9.185, 1.55, 6.82], [3.348, 5.159, 8.398], [6.273, 6.612, 10.303], [7.209, 9.273, 7.846], [2.166, 7.961, 6.106], [6.408, 2.252, 12.866], [0.086, 8.577, 9.328], [7.425, 4.701, 12.576], [1.078, 0.036, 7.582], [4.611, 9.432, 7.689], [5.838, 8.989, 8.644], [5.655, 7.423, 9.032], [3.229, 2.874, 18.981], [2.171, 4.503, 17.451], [1.977, 4.285, 23.348], [9.585, 2.822, 18.12], [6.338, 8.172, 14.438], [4.416, 0.776, 23.398], [8.017, 2.21, 19.438], [4.872, 0.471, 16.97], [2.012, 2.539, 21.391], [4.633, 3.379, 16.59], [1.976, 0.785, 23.344], [7.229, 7.78, 23.349], [8.938, 7.675, 19.268], [5.854, 4.279, 21.875], [0.605, 4.282, 21.872], [8.522, 6.028, 22.972], [8.949, 0.481, 19.426], [5.043, 9.539, 18.352], [2.911, 7.094, 16.186], [2.963, 4.842, 19.249], [5.318, 4.444, 19.727], [4.419, 4.278, 23.399], [5.853, 0.778, 21.876], [9.666, 0.781, 23.4], [0.743, 8.049, 19.721], [2.014, 9.53, 21.39], [4.255, 7.482, 13.558], [9.669, 4.28, 23.398], [4.971, 8.067, 16.948], [6.092, 7.916, 19.717], [9.985, 2.533, 21.582], [2.758, 5.147, 14.424], [6.894, 2.606, 17.865], [8.52, 9.528, 22.974], [9.99, 9.533, 21.585], [4.737, 2.528, 21.585], [7.889, 9.384, 19.416], [8.043, 4.422, 19.309], [7.264, 6.031, 21.389], [9.988, 6.031, 21.579], [9.683, 5.376, 16.469], [2.445, 7.192, 14.127], [1.041, 4.289, 19.746], [4.899, 2.137, 18.046], [8.519, 2.53, 22.975], [4.738, 9.527, 21.582], [7.265, 9.525, 21.391], [7.228, 4.282, 23.345], [1.978, 7.779, 23.342], [3.74, 5.062, 16.127], [2.014, 6.027, 21.386], [8.275, 4.092, 17.13], [8.098, 3.238, 15.332], [4.739, 6.028, 21.582], [0.602, 0.784, 21.875], [7.077, 9.224, 17.604], [4.048, 6.178, 18.064], [6.278, 0.659, 19.599], [6.653, 5.844, 19.304], [1.114, 2.646, 18.484], [9.67, 7.778, 23.395], [10.621, 7.197, 17.635], [0.605, 7.779, 21.87], [5.857, 7.777, 21.875], [3.269, 6.027, 22.971], [3.268, 2.53, 22.973], [4.418, 7.777, 23.399], [6.9, 7.614, 16.265], [3.27, 9.527, 22.973], [7.262, 2.528, 21.392], [7.225, 0.779, 23.345], [2.052, 9.758, 19.366], [0.177, 0.312, 15.16], [8.882, 7.557, 16.032], [3.689, 7.451, 17.33], [4.855, 10.189, 14.896], [10.347, 2.628, 15.091], [7.068, 5.838, 17.344], [9.069, 2.776, 14.526], [3.162, 8.458, 18.262], [1.319, 1.726, 16.71], [10.256, 7.601, 18.872], [0.976, 0.896, 19.581], [5.334, 7.216, 14.328], [0.476, 1.538, 15.676], [3.704, 0.252, 19.298], [5.447, 6.155, 15.211], [0.785, 4.772, 15.101], [1.948, 9.119, 14.31], [9.721, 6.738, 16.68]]}, "run_times": ["melt and quench of 2 cells with the learned potential PET-MAD, 64 runs (162 atoms): 2,825 to 5,617 s each on 4 vCPUs (AMD EPYC, Intel Xeon).", "r²SCAN relaxation, 127 runs (162 atoms): 125 to 1,172 s each on 16 vCPUs (AMD EPYC, Intel Xeon).", "HSE06 single point, 4 runs (162 atoms): 470 to 717 s each on 16 vCPUs (AMD EPYC, Intel Xeon)."]}